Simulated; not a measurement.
{"formula": "BaSrV4N8", "space_group": "P-31m", "property": "orbital make-up of the electronic states", "method": {"name": "r²SCAN, with Löwdin's projections of the states", "program": "our DFT code", "known_error": "In our tests on 61 crystals, our DFT code and VASP agreed within 0.05 eV on a centre and 1 point on a share nine times in ten, but another choice of orbitals often changes a share by 10 to 60% of itself, and typically moves a centre by 0.1 eV, or by 0.3 for an early metal's d and 0.7 for a metal's p."}, "notes": ["Our DFT code projects the states on free atoms' orbitals, made orthogonal by Löwdin's method, and our own script averages over energy, so counts and shares are approximate.", "A shell's centre is the mean energy of the middle 80% of its filled states, over all its element's atoms, and its marks are the means around their 10% and 90% points. Its count includes its share of the bonds, so a formally empty shell has one too.", "What a shell has below the lowest energy that is counted, as in the 2s bands of N, O and F, is left out, so its count can be short.", "Energies are from the valence-band top, and states are counted down to −12 eV, or −17 for Ba 5p. A shell may have gaps between its marks, so its centre is a mean and needn't be a level. Weight in a distant band can pull a mark far out, and the centre too.", "The shares of the highest filled and the lowest empty state are means over any states that are degenerate with them. Those within 0.3 eV can differ, since a flatter band nearby can outweigh that state.", "The rest of the states lies in shells that aren't named, such as most elements' outer s, or in no orbital, as between the atoms. Most metals' empty p shells aren't projected on, so their neighbours' counts and shares take in part of that weight.", "The empty d shells of Ba and Sr are projected on for the shares, and not for the counts.", "The d shells of Ba and Sr are wide enough to take in part of the neighbours' states, so their weight in the filled states can be too high.", "These states are calculated without spin–orbit coupling, which would split Ba 5p.", "The remaining notes are on the crystal's structure and ground state.", "The gap in r²SCAN is typically 20 to 30% too narrow, by our tests."], "values": {"filled_shells": {"Ba 5p": {"electrons_per_atom": 6.0, "centre_eV": -11.39, "lower_mark_eV": -12.3, "upper_mark_eV": -10.9}, "V 3d": {"electrons_per_atom": 3.2, "centre_eV": -3.01, "lower_mark_eV": -3.8, "upper_mark_eV": -1.3}, "N 2p": {"electrons_per_atom": 4.1, "centre_eV": -2.35, "lower_mark_eV": -3.7, "upper_mark_eV": -0.6}}, "shares_within_0.3_eV_of_the_valence_band_top_percent": {"N 2p": 92, "V 3d": 2, "Ba 5d": 2, "Sr 4d": 1, "the rest": 3}, "shares_within_0.3_eV_of_the_conduction_band_bottom_percent": {"V 3d": 89, "N 2p": 4, "Ba 5d": 2, "Sr 4d": 1, "the rest": 3}, "shares_of_the_highest_filled_state_percent": {"N 2p": 95, "V 3d": 1, "Sr 4d": 1, "the rest": 3}, "shares_of_the_lowest_empty_state_percent": {"V 3d": 99}}, "structure": {"cell": {"a": 5.441, "c": 8.06}, "sites": [["Ba", "1a", 0, 0, 0], ["Sr", "1b", 0, 0, 0.5], ["V", "4h", "1/3", "2/3", 0.2211], ["N", "2c", "1/3", "2/3", 0], ["N", "6k", 0.3668, 0, 0.2833]], "relaxed_in": "r²SCAN", "starting_structure": "a calculated one, made by putting other elements into a structure from the Materials Project or the Crystallography Open Database and relaxing it with the learned potential PET-OMat"}, "ground_state": {"method": "r²SCAN", "program": "our DFT code", "energy_above_hull_meV_per_atom": 0, "magnetic_order": "none"}, "notes_on_the_results": {"notes": ["The highest energy at which Ba 5p holds most of the states is −11.12 eV, and the next band begins 7.05 eV above that."]}, "run_times": {"this_property": ["Our DFT code, r²SCAN single point with density of states, 2 runs (14 atoms, 108 k-points, 1,008-point k-mesh for the density of states): 12 to 13 s each on 16 vCPUs (AMD EPYC).", "Of these, the runs added for the analysis of the shells (methods run: r²SCAN) used 3.2 vCPU-minutes.", "Of these, the runs added for the analysis of the band edges (methods run: r²SCAN) used 3.5 vCPU-minutes.", "A calculation may also rest on runs that weren't added for it."]}}